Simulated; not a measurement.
{"formula": "HgZnTe2", "space_group": "Pmc2_1", "property": "orbital make-up of the electronic states", "method": {"name": "r²SCAN+rVV10, with Löwdin's projections of the states", "program": "our DFT code", "known_error": "In our tests on 61 crystals, our DFT code and VASP agreed within 0.05 eV on a centre and 1 point on a share nine times in ten, but another choice of orbitals often changes a share by 10 to 60% of itself, and typically moves a centre by 0.1 eV, or by 0.3 for an early metal's d and 0.7 for a metal's p."}, "notes": ["Our DFT code projects the states on free atoms' orbitals, made orthogonal by Löwdin's method, and our own script averages over energy, so counts and shares are approximate.", "A shell's centre is the mean energy of the middle 80% of its filled states, over all its element's atoms, and its marks are the means around their 10% and 90% points. Its count includes its share of the bonds, so a formally empty shell has one too.", "In our tests against measurement (in arXiv:1505.05245 and arXiv:2007.11150), r²SCAN put the d states of Zn and Cd 1.6 to 3.2 eV too high.", "Energies are from the valence-band top, and states are counted down to −17 eV. A shell may have gaps between its marks, so its centre is a mean and needn't be a level. Weight in a distant band can pull a mark far out, and the centre too.", "The shares of the highest filled and the lowest empty state are means over any states that are degenerate with them. Those within 0.3 eV can differ, since a flatter band nearby can outweigh that state.", "These states are calculated without spin–orbit coupling, which would split Hg 5d and Te 5p, and could mix or swap the make-up of the band edges.", "The remaining notes are on the crystal's structure and ground state.", "The ground state's two gaps alone don't show whether spin–orbit coupling has inverted the bands.", "Without spin–orbit coupling, a narrow gap in r²SCAN+rVV10 of a compound of Sb, Te, Hg or Tl can be too wide as well as too narrow.", "With spin–orbit coupling a gap in r²SCAN+rVV10 is usually too narrow, unless the bands are inverted, so it needn't be nearer the real one than the gap without."], "caution": "Some of these results are doubtful; see the notes after them.", "values": {"filled_shells": {"Hg 5d": {"electrons_per_atom": 10.0, "centre_eV": -7.05, "lower_mark_eV": -7.3, "upper_mark_eV": -6.2}, "Zn 3d": {"electrons_per_atom": 10.0, "centre_eV": -7.16, "lower_mark_eV": -7.3, "upper_mark_eV": -6.9}, "Te 5s": {"electrons_per_atom": 1.9, "centre_eV": -11.36, "lower_mark_eV": -11.9, "upper_mark_eV": -7.6}, "Te 5p": {"electrons_per_atom": 4.9, "centre_eV": -2.56, "lower_mark_eV": -5.9, "upper_mark_eV": -0.9}}, "shares_within_0.3_eV_of_the_valence_band_top_percent": {"Te 5p": 90, "Hg 5d": 5, "Zn 3d": 2, "the rest": 3}, "shares_within_0.3_eV_of_the_conduction_band_bottom_percent": {"Te 5s": 25, "Te 5p": 16, "the rest": 59}, "shares_of_the_highest_filled_state_percent": {"Te 5p": 91, "Hg 5d": 5, "Zn 3d": 2, "the rest": 2}, "shares_of_the_lowest_empty_state_percent": {"Te 5s": 29, "Te 5p": 5, "the rest": 66}}, "structure": {"cell": {"a": 4.421, "b": 7.71, "c": 7.327}, "sites": [["Hg", "2a", 0, 0.1731, 0], ["Zn", "2b", 0.5, 0.3364, 0.4907], ["Te", "2a", 0, 0.1769, 0.3834], ["Te", "2b", 0.5, 0.3497, 0.8512]], "relaxed_in": "r²SCAN+rVV10", "starting_structure": "a calculated one from the Alexandria database"}, "ground_state": {"method": "r²SCAN+rVV10", "program": "our DFT code", "energy_above_hull_meV_per_atom": 13, "magnetic_order": "none"}, "notes_on_the_results": {"notes": ["At the conduction-band bottom the band is so light that few k-points lie near it, so the shares within 0.3 eV of it may be off by 10 points.", "The rest of the states lies in shells that aren't named, such as most elements' outer s, or in no orbital, as between the atoms. At the conduction-band bottom it is so large that the named shells are a poor description. Most metals' empty p shells aren't projected on, so their neighbours' counts and shares take in part of that weight.", "The remaining notes are on the crystal's structure and ground state.", "Another structure of this formula, one built by analogy in space group I-42d, lies 10 meV per atom below the crystal."]}, "run_times": {"this_property": ["Our DFT code, r²SCAN+rVV10 single point with density of states (8 atoms, 112 k-points, 832-point k-mesh for the density of states): 37 s on 16 vCPUs (AMD EPYC)."]}}